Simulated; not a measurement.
{"formula": "AgBi3O6", "space_group": "P2/m", "property": "surface energy and band edges", "of": {"face": "(1 1 0)", "termination": "O, with O at 0.29 Å and O at 0.51 Å beneath it as cut"}, "method": {"name": "r²SCAN on a slab, with HSE06 for the band edges that are marked so", "program": "dft", "known_error": "In our tests on ten faces, ionisation energies were on average 0.4 eV off in HSE06 and 0.8 in r²SCAN, and up to 1.1 and 1.7 too low (MgO), and seven faces' affinities 0.3 and 0.4 eV off on average, and up to 0.9 and 1.2; the surface energy is untested."}, "notes": ["The band edges are the crystal's own, and leave out the face's states in the gap.", "The cut breaks 12.6 Bi–O (2.31 to 2.64 Å) bonds per nm², for the two new faces together.", "The slab is bare and stoichiometric. A learned potential (PET-OMat) chose its cut and starting positions, from which r²SCAN relaxed it, with its middle held. A reconstruction may have been missed.", "The remaining notes are on the crystal's structure and ground state.", "r²SCAN puts Cu's and Ag's filled d levels too high, so such a compound's gap is typically 0.8 to 1.5 eV too narrow, and can close."], "caution": "Some of these results are doubtful; see the notes after them.", "structure": {"cell": {"a": 3.955, "b": 5.677, "c": 6.953, "beta": 101.26}, "sites": [["Ag", "1a", 0, 0, 0], ["Bi", "1c", 0, 0, 0.5], ["Bi", "2n", 0.3827, 0.5, 0.2371], ["O", "2l", 0.5, 0.2672, 0.5], ["O", "4o", 0.0799, 0.243, 0.8051]], "relaxed_in": "r²SCAN", "starting_structure": "a calculated one, made by putting other elements into a structure from the Materials Project or the Crystallography Open Database and relaxing it with the learned potential PET-OMat", "slab": {"atoms": 60, "thickness_A": 19.2, "surface_cell": {"a": 6.92, "b": 6.95, "gamma": 83.6}}}, "values": {"surface_energy_J_per_m2": 0.4, "ionisation_energy_eV": 5.75, "electron_affinity_eV": 4.96, "ionisation_energy_hse06_eV": 6.29, "electron_affinity_hse06_eV": 4.78, "gap_at_face_eV": 0.43, "filled_surface_states_above_valence_top_eV": 0.36, "tensile_surface_stress_averaged_over_directions_N_per_m": 0.0, "outer_atoms_move_out_from_slab_middle_A": {"O": -0.34}}, "ground_state": {"method": "r²SCAN", "program": "dft", "energy_above_hull_meV_per_atom": 49, "magnetic_order": "none"}, "notes_on_the_results": {"notes": ["The surface stress isn't converged with thickness: a thinner slab gives -0.3 N/m.", "The values leave out spin–orbit coupling, which takes the crystal's gap from 0.79 to 0.79 eV, and can move both band edges.", "The remaining notes are on the crystal's structure and ground state.", "The crystal's relaxation began in space group P-1 with 10 atoms in the primitive cell, and ended within 0.03 Å of the higher symmetry of space group P2/m.", "Another structure of this formula, one from Alexandria in space group P2_1/c, lies 11 meV per atom below the crystal."]}, "run_times": {"this_property": ["The learned potential PET-OMat, first guess at the structure, which DFT may not use (10 atoms): 9 s on 4 vCPUs (Intel Xeon).", "The learned potential PET-OMat, screening and relaxations of candidate slabs, 3 runs (at most 128 atoms): from 78 s (1 face) to 10 min (13 faces) on 16 vCPUs, summing to 13 min.", "r²SCAN relaxation in a fixed cell (40 atoms, 16 k-points, cell with vacuum, 8 steps): 41 s on 16 vCPUs (AMD EPYC).", "r²SCAN single point (40 atoms, 25 k-points, cell with vacuum): 28 s on 16 vCPUs (AMD EPYC).", "r²SCAN single point, 2 runs: 20 s (10 atoms, 275 k-points) and 25 s (20 atoms, 120 k-points) on 4 vCPUs (Intel Xeon).", "r²SCAN relaxation in a fixed cell, 5 runs (cell with vacuum): from 77 s (60 atoms, 16 k-points, 6 steps) to 3.2 min (100 atoms, 8 k-points, 7 steps) on 16 vCPUs (Intel Xeon), summing to 11 min.", "r²SCAN single point, 12 runs: from 18 s (20 atoms, 135 k-points) to 2.4 min (50 atoms, 80 k-points, cell with vacuum) on 16 vCPUs (Intel Xeon), summing to 12 min.", "r²SCAN single point (10 atoms, 225 k-points): 12 s on 4 vCPUs (Intel Xeon).", "r²SCAN single point with band energies, 3 runs (cell with vacuum): from 66 s (60 atoms, 25 k-points, bands at 20 k-points) to 3.0 min (100 atoms, 12 k-points, bands at 14 k-points) on 16 vCPUs, summing to 6.1 min.", "r²SCAN single point with band energies, 2 runs (10 atoms, bands at 1 k-point): 8 s (112 k-points) and 9 s (140 k-points) on 4 vCPUs (Intel Xeon).", "HSE06 single point with band energies (10 atoms, 112 k-points, bands at 6 k-points): 34 s on 16 vCPUs (Intel Xeon).", "HSE06 single point, 3 runs (cell with vacuum): from 3.1 min (40 atoms, 9 k-points) to 5.5 min (60 atoms, 6 k-points) on 16 vCPUs (Intel Xeon), summing to 13 min.", "Together these used 15 vCPU-hours.", "These runs were for 4 cuts of its faces together."]}}